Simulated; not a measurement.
{"material": "amorphous SiO₂/largely crystalline HfO₂ with an oxide layer of 50% Gd and 50% La, at 10.9×10¹⁴ cations/cm²", "family": "thinner and thicker dipole layers between amorphous silica and largely crystalline hafnia", "design": {"dopant": "Gd", "codopant": "La", "share": 50, "cations": 12}, "added_cations_1e14_per_cm2": {"Gd": 5.44, "La": 5.44}, "method": "Learned potentials made this structure. NEP89 quenched the two films, and PET-MAD relaxed them, and then, with every mass set to 25 u, melted the middle of the stack at 5000 K, held it at 3200 K for 4.5 ps, cooled it to 1400 K in 9 ps and then to 100 K, and relaxed it. r²SCAN in VASP at 420 eV (PAW, Γ point, dipole correction) then relaxed it for up to 12 steps, towards 0.12 eV/Å. Atoms tagged 0 stayed where the potentials put them, and those tagged 2 moved as one body. A threshold shift is the vacuum step of a blank, which is the same stack with a layer of HfO₂, less this stack's. The learned potential is poor for open 4f shells, so it melted Y in place of Gd, and only the DFT relaxation tells the two apart. There Gd is trivalent, with its 4f electrons held in the core, so their levels are left out of the gap. Our DFT code has no PAW file of Eu, Gd or Yb with 4f in the core, so VASP calculated these cells. The undoped ones are our DFT code's. The blank's layer has as many cations as this one. What HSE06 adds to the blank is taken from a blank with eight. No cell was tested for whether bonds still join the silica to the hafnia.", "check_against_measurements": "At this dose the method failed its check. With La, Al and Y, mean shifts from the blank were 0.37 V off, where predicting no shift gives 0.29, though the three came out in the measured order. From the stack with no layer, which wasn't the check's zero, they were 0.20 V off. The measured values were interpolated or scaled from other doses, and the other elements and quantities are unchecked at this one. Measured with Gd alone, in other stacks: about −0.35 V from a cap of unknown dose, though +0.11 V without the gate's silicon overlayer (Caraveo-Frescas et al., Applied Physics Letters, 2012). Measured with La alone, in other stacks: −55 mV for each 10¹⁴/cm² (Suarez-Segovia et al., IEEE Electron Device Letters), and −0.35 V from a cap of unknown dose (Sato et al., VLSI Symposium 2008).", "limits": "There is no silicon channel, gate metal or fixed charge, and the layer was put at the interface by hand. The potentials have no explicit long-range electrostatics. PET-MAD's energies favour large dipoles more than r²SCAN's do, so it probably exaggerates differences between layers. The slab's free faces can set its gap. The melt's height is fixed by an assumed volume for each oxide, which the added thickness mostly repeats.", "note": "This is one small glass. Its step scatters from glass to glass by 0.6 to 1.2 V, depending on the layer, so only the mean of many is a prediction. A state's shares are of its weight inside VASP's PAW spheres, and another division would give other shares.", "zero_of_the_shifts": "The blank only adds HfO₂ to HfO₂, which should shift nothing, yet its vacuum step lies 0.41 ± 0.05 V from that of the stack with no layer, for an unknown cause. So the zero of these shifts is unsure by about that much, and those from the blank were mostly more negative than the measured ones.", "threshold_shift_of_all_cells_V": {"mean": -0.717, "standard_error": 0.077, "cells": 127, "mean_from_the_stack_with_no_layer": -0.307}, "r2SCAN": {"vacuum_step_hafnia_less_silica_eV": -1.3, "slab_gap_eV": 4.056, "highest_filled_state_shares": {"Si": 0.01, "O": 0.97, "Hf": 0.0, "La": 0.0, "Gd": 0.01}, "lowest_empty_state_shares": {"Si": 0.0, "O": 0.19, "Hf": 0.2, "La": 0.35, "Gd": 0.26}, "threshold_shift_V": -0.424, "largest_force_left_eV_per_angstrom": 0.108, "dopants": {"Gd": {"effective_coordination_number": 5.51, "oxygen_bond_angstrom": 2.292, "share_of_its_oxygens_on_Si": 0.29, "share_of_its_oxygens_on_Hf": 0.74}, "La": {"effective_coordination_number": 5.4, "oxygen_bond_angstrom": 2.435, "share_of_its_oxygens_on_Si": 0.43, "share_of_its_oxygens_on_Hf": 0.61}}, "Si_O_Si_bridges": 41, "oxygens_on_one_Si": 14, "O_O_bonds": 0}, "structure_from_the_learned_potentials": {"cell_angstrom": [10.5, 10.5, 31.0], "elements": "Si Si O O Si O O Si O Si Si Si O O O O Si Si O O O O Si O O O O O Si O Si O O O O O Si O Si O Si O O O O O O O O O Si O Si Si Si Si O Si O O O O O Si Si O O O O O O Si O O O O O O Hf O O O O O Hf O O Hf O Hf O O Hf O O O Hf Hf O Hf Hf O O Hf O O O O Hf Hf O Hf Hf Hf O O O O Hf O O O O O O O Hf O Hf Hf O O Hf O O O O Hf Hf Hf O Hf O O O O O La Gd O O O O La O O Gd O O Gd Gd O Gd La O Gd O La O O La La O O", "tags": "100111101110010111010010101001011010100111000111111010001110000100111010112212212112222221111121121222211212222121211112221111112122212121211122111111111111111111111111111111", "positions_angstrom": [[3.661, 3.949, 11.605], [10.06, 7.42, 6.328], [2.42, 7.739, 7.467], [3.776, 8.391, 9.868], [1.803, 4.292, 15.684], [0.639, 3.509, 9.444], [8.759, 3.832, 10.397], [6.4, 3.985, 6.875], [1.833, 0.485, 10.65], [1.433, 5.326, 12.867], [5.794, 2.788, 13.691], [7.18, 6.887, 6.022], [9.618, 8.591, 7.38], [2.902, 5.293, 12.142], [2.889, 2.609, 8.391], [0.467, 9.154, 9.504], [10.286, 3.648, 10.797], [7.319, 4.154, 9.735], [6.654, 5.325, 5.932], [6.215, 8.147, 10.698], [2.307, 5.9, 5.671], [6.117, 7.909, 5.292], [9.47, 8.961, 10.255], [0.992, 3.598, 6.865], [4.061, 4.264, 10.065], [8.722, 7.001, 5.463], [7.292, 2.416, 13.28], [6.251, 1.048, 8.439], [8.091, 9.01, 7.745], [1.405, 0.678, 13.176], [3.432, 8.661, 8.317], [10.48, 2.223, 11.631], [0.651, 3.262, 16.315], [0.709, 1.144, 8.312], [4.92, 3.537, 12.519], [4.889, 4.062, 7.444], [7.35, 7.035, 11.07], [2.571, 5.163, 8.146], [4.986, 8.916, 5.917], [7.377, 7.064, 12.721], [1.417, 10.452, 9.16], [9.097, 8.424, 14.245], [0.806, 8.001, 5.424], [0.138, 6.085, 7.089], [6.625, 2.439, 6.294], [5.285, 0.196, 10.61], [6.294, 2.937, 10.098], [2.579, 2.735, 11.702], [1.81, 5.84, 16.151], [6.922, 5.594, 10.426], [4.908, 9.105, 10.854], [2.778, 10.134, 8.31], [7.582, 8.37, 13.752], [1.266, 2.675, 8.2], [3.678, 4.028, 8.511], [6.469, 0.862, 6.814], [9.786, 9.64, 11.674], [1.501, 1.555, 11.861], [5.803, 3.75, 15.013], [7.447, 4.266, 8.074], [7.717, 10.283, 6.758], [4.834, 8.659, 7.523], [3.55, 8.438, 5.23], [6.418, 1.274, 10.016], [1.484, 5.181, 6.92], [7.299, 7.582, 7.508], [0.324, 4.808, 11.776], [8.288, 9.507, 9.259], [7.057, 9.794, 13.163], [5.354, 0.035, 5.889], [4.102, 9.034, 12.258], [2.321, 7.546, 5.852], [2.474, 0.942, 22.113], [2.482, 2.474, 19.933], [3.615, 4.347, 25.719], [6.061, 7.842, 25.767], [4.734, 9.87, 16.332], [6.38, 6.09, 23.954], [7.497, 0.842, 24.234], [2.668, 6.088, 20.055], [3.66, 6.087, 23.758], [1.51, 4.419, 18.45], [7.85, 6.344, 19.978], [8.914, 9.589, 23.758], [7.498, 4.341, 24.24], [8.868, 7.842, 25.715], [3.614, 0.843, 25.71], [2.249, 7.839, 24.236], [6.056, 0.837, 25.759], [6.216, 8.797, 17.174], [8.187, 8.38, 17.206], [5.092, 2.435, 19.548], [9.104, 9.561, 21.624], [7.031, 0.427, 17.605], [8.862, 0.844, 25.711], [4.973, 0.679, 21.508], [1.393, 4.413, 20.426], [10.162, 6.09, 25.344], [7.685, 7.853, 22.11], [2.249, 4.341, 24.241], [4.914, 9.588, 25.338], [6.379, 2.592, 23.952], [1.134, 9.59, 23.956], [1.9, 2.493, 17.815], [2.521, 7.819, 22.077], [6.059, 4.337, 25.77], [5.355, 6.883, 17.144], [8.908, 2.595, 23.758], [4.911, 6.088, 25.346], [2.246, 0.842, 24.239], [3.659, 2.598, 23.76], [8.999, 6.25, 21.626], [7.5, 7.839, 24.24], [3.961, 2.464, 21.426], [1.13, 6.089, 23.949], [10.223, 0.754, 21.893], [7.89, 9.438, 20.021], [10.451, 5.764, 20.318], [8.897, 2.416, 21.667], [8.866, 4.347, 25.716], [3.662, 9.587, 23.754], [1.129, 2.59, 23.949], [7.689, 0.778, 22.066], [10.22, 7.888, 21.776], [4.952, 4.234, 21.657], [2.494, 4.377, 22.099], [1.095, 0.874, 20.448], [2.415, 7.993, 17.931], [10.161, 9.589, 25.345], [3.964, 6.103, 21.614], [0.811, 7.838, 25.766], [0.805, 0.842, 25.768], [4.911, 2.59, 25.345], [8.076, 4.338, 21.995], [0.809, 4.338, 25.766], [0.307, 1.508, 18.516], [3.618, 7.841, 25.708], [3.73, 9.607, 21.7], [10.16, 2.59, 25.343], [6.478, 7.812, 20.343], [0.086, 2.968, 20.794], [2.521, 9.581, 16.701], [6.385, 9.588, 23.946], [8.908, 6.092, 23.758], [8.027, 2.377, 19.855], [1.57, 4.233, 14.082], [5.022, 8.001, 21.742], [6.836, 5.632, 15.811], [8.6, 0.848, 12.564], [0.488, 9.55, 16.737], [6.463, 8.126, 14.958], [5.048, 1.445, 14.317], [7.807, 1.004, 10.711], [5.296, 1.997, 16.699], [2.666, 9.088, 14.791], [2.486, 9.825, 20.156], [6.494, 0.705, 19.864], [10.424, 9.704, 19.876], [5.185, 6.246, 19.927], [1.294, 7.905, 20.185], [9.232, 10.097, 18.012], [8.859, 7.446, 10.545], [4.906, 9.768, 14.15], [9.377, 3.975, 17.851], [7.049, 3.97, 17.515], [3.345, 6.107, 17.842], [5.54, 9.08, 19.086], [6.501, 4.301, 19.852], [3.158, 3.654, 16.429], [3.018, 0.975, 17.271], [1.637, 8.944, 12.62], [10.423, 7.395, 15.751], [1.026, 6.784, 13.394], [9.109, 5.56, 16.355]]}, "structure_after_r2SCAN": {"cell_angstrom": [10.5, 10.5, 31.0], "elements": "Si Si O O Si O O Si O Si Si Si O O O O Si Si O O O O Si O O O O O Si O Si O O O O O Si O Si O Si O O O O O O O O O Si O Si Si Si Si O Si O O O O O Si Si O O O O O O Si O O O O O O Hf O O O O O Hf O O Hf O Hf O O Hf O O O Hf Hf O Hf Hf O O Hf O O O O Hf Hf O Hf Hf Hf O O O O Hf O O O O O O O Hf O Hf Hf O O Hf O O O O Hf Hf Hf O Hf O O O O O La Gd O O O O La O O Gd O O Gd Gd O Gd La O Gd O La O O La La O O", "tags": "100111101110010111010010101001011010100111000111111010001110000100111010112212212112222221111121121222211212222121211112221111112122212121211122111111111111111111111111111111", "positions_angstrom": [[3.699, 3.97, 11.598], [10.06, 7.42, 6.328], [2.42, 7.739, 7.467], [3.783, 8.399, 9.866], [1.868, 4.416, 15.724], [0.671, 3.537, 9.44], [8.796, 3.898, 10.391], [6.4, 3.985, 6.875], [1.84, 0.502, 10.646], [1.492, 5.368, 12.877], [5.867, 2.882, 13.682], [7.18, 6.887, 6.022], [9.618, 8.591, 7.38], [2.95, 5.321, 12.131], [2.889, 2.609, 8.391], [0.475, 9.154, 9.497], [10.319, 3.7, 10.792], [7.339, 4.175, 9.742], [6.654, 5.325, 5.932], [6.22, 8.165, 10.703], [2.307, 5.9, 5.671], [6.117, 7.909, 5.292], [9.479, 8.952, 10.248], [0.992, 3.598, 6.865], [4.087, 4.264, 10.053], [8.722, 7.001, 5.463], [7.358, 2.505, 13.256], [6.251, 1.048, 8.439], [8.091, 9.01, 7.745], [1.396, 0.74, 13.172], [3.432, 8.661, 8.317], [10.511, 2.264, 11.599], [0.733, 3.372, 16.345], [0.709, 1.144, 8.312], [4.965, 3.577, 12.504], [4.889, 4.062, 7.444], [7.352, 7.049, 11.07], [2.571, 5.163, 8.146], [4.986, 8.916, 5.917], [7.391, 7.108, 12.724], [1.42, 10.455, 9.16], [9.134, 8.431, 14.262], [0.806, 8.001, 5.424], [0.138, 6.085, 7.089], [6.625, 2.439, 6.294], [5.307, 0.205, 10.612], [6.333, 2.941, 10.101], [2.625, 2.747, 11.702], [1.858, 5.973, 16.165], [6.917, 5.608, 10.433], [4.912, 9.119, 10.853], [2.778, 10.134, 8.31], [7.621, 8.412, 13.75], [1.266, 2.675, 8.2], [3.678, 4.028, 8.511], [6.469, 0.862, 6.814], [9.8, 9.617, 11.67], [1.52, 1.592, 11.843], [5.87, 3.868, 14.989], [7.447, 4.266, 8.074], [7.717, 10.283, 6.758], [4.834, 8.659, 7.523], [3.55, 8.438, 5.23], [6.446, 1.279, 10.016], [1.484, 5.181, 6.92], [7.299, 7.582, 7.508], [0.378, 4.831, 11.797], [8.296, 9.513, 9.255], [7.108, 9.837, 13.155], [5.354, 0.035, 5.889], [4.098, 9.06, 12.257], [2.321, 7.546, 5.852], [2.42, 1.167, 22.153], [2.457, 2.694, 19.988], [3.565, 4.578, 25.743], [6.01, 8.073, 25.791], [4.745, 9.979, 16.336], [6.33, 6.321, 23.979], [7.446, 1.073, 24.258], [2.632, 6.264, 20.1], [3.609, 6.318, 23.782], [1.449, 4.586, 18.491], [7.805, 6.568, 20.028], [8.863, 9.82, 23.782], [7.447, 4.572, 24.265], [8.817, 8.073, 25.739], [3.564, 1.074, 25.734], [2.198, 8.07, 24.26], [6.005, 1.068, 25.784], [6.248, 8.944, 17.18], [8.213, 8.543, 17.259], [5.038, 2.678, 19.618], [9.057, 9.787, 21.668], [7.032, 0.613, 17.582], [8.811, 1.075, 25.735], [4.904, 0.89, 21.533], [1.36, 4.614, 20.461], [10.111, 6.321, 25.368], [7.62, 8.07, 22.152], [2.198, 4.572, 24.265], [4.863, 9.819, 25.362], [6.328, 2.823, 23.976], [1.083, 9.822, 23.98], [1.965, 2.663, 17.889], [2.473, 8.047, 22.11], [6.009, 4.568, 25.794], [5.424, 7.043, 17.188], [8.857, 2.826, 23.782], [4.86, 6.319, 25.37], [2.195, 1.073, 24.263], [3.608, 2.829, 23.784], [8.944, 6.473, 21.666], [7.45, 8.07, 24.264], [3.926, 2.69, 21.472], [1.079, 6.32, 23.973], [10.169, 0.979, 21.95], [7.852, 9.628, 20.076], [10.413, 5.941, 20.424], [8.866, 2.639, 21.703], [8.815, 4.578, 25.74], [3.611, 9.818, 23.778], [1.078, 2.821, 23.973], [7.642, 1.017, 22.093], [10.15, 8.113, 21.801], [4.899, 4.466, 21.69], [2.443, 4.597, 22.144], [1.045, 1.106, 20.512], [2.428, 8.164, 17.946], [10.11, 9.82, 25.369], [3.925, 6.317, 21.649], [0.76, 8.069, 25.79], [0.754, 1.073, 25.792], [4.86, 2.821, 25.369], [8.034, 4.556, 22.023], [0.758, 4.569, 25.79], [0.337, 1.719, 18.544], [3.567, 8.072, 25.733], [3.669, 9.832, 21.738], [10.109, 2.822, 25.367], [6.438, 8.024, 20.373], [0.062, 3.16, 20.835], [2.554, 9.745, 16.719], [6.334, 9.82, 23.971], [8.857, 6.323, 23.782], [8.024, 2.592, 19.882], [1.664, 4.31, 14.119], [4.961, 8.243, 21.737], [6.896, 5.759, 15.859], [8.669, 0.901, 12.573], [0.524, 9.71, 16.772], [6.511, 8.214, 14.977], [5.119, 1.547, 14.325], [7.845, 1.012, 10.698], [5.325, 2.137, 16.677], [2.64, 9.191, 14.827], [2.441, 10.059, 20.191], [6.462, 0.917, 19.89], [10.375, 9.96, 19.946], [5.136, 6.462, 19.962], [1.241, 8.113, 20.21], [9.241, 10.312, 18.025], [8.856, 7.44, 10.516], [4.948, 9.855, 14.137], [9.418, 4.041, 17.878], [7.052, 4.114, 17.545], [3.396, 6.274, 17.907], [5.552, 9.254, 19.064], [6.475, 4.521, 19.87], [3.219, 3.818, 16.525], [3.036, 1.13, 17.299], [1.648, 8.995, 12.646], [10.498, 7.521, 15.811], [1.089, 6.833, 13.392], [9.161, 5.692, 16.417]]}, "run_times": ["melt and quench of 2 cells with the learned potential PET-MAD, 64 runs (174 atoms): 2,532 to 4,941 s each on 4 vCPUs (AMD EPYC, Intel Xeon).", "r²SCAN relaxation in VASP, 127 runs (174 atoms): 2,236 to 8,205 s each on 16 vCPUs (AMD EPYC, Intel Xeon).", "HSE06 single point in VASP, 4 runs (174 atoms): 1,864 to 2,504 s each on 16 vCPUs (AMD EPYC, Intel Xeon)."]}